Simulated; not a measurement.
{"formula": "CsTc(O2)2NCl", "space_group": "P2_12_12_1", "property": "Bader charges", "method": {"name": "r²SCAN, with Bader's analysis of the density", "program": "our DFT code", "known_error": "In our tests on over 100 crystals, our DFT code's and VASP's mean charges of an element differed by 0.01 e in the median, and by about 0.3 e at most, in perchlorates, where our DFT code's match a calculation with all the electrons."}, "notes": ["A Bader charge is not an oxidation state: in a salt it's usually smaller, and in an alloy it also counts how the atoms share the space.", "Our own script averages the atoms' charges, and gives any maximum of the density on a bond between two like atoms of a non-metal or metalloid to those atoms.", "The remaining notes are on the crystal's structure and ground state.", "The gap in r²SCAN is typically 20 to 30% too narrow, by our tests."], "structure": {"cell": {"a": 6.402, "b": 8.626, "c": 11.426}, "sites": [["Cs", "4a", 0.218, 0.1196, 0.1734], ["Tc", "4a", 0.2081, 0.4225, 0.5565], ["O", "4a", 0.0665, 0.4584, 0.1271], ["O", "4a", 0.0872, 0.4247, 0.0058], ["O", "4a", 0.111, 0.2351, 0.4775], ["O", "4a", 0.1791, 0.3505, 0.3967], ["N", "4a", 0, 0.0232, 0.9198], ["Cl", "4a", 0.2136, 0.2756, 0.7309]], "relaxed_in": "r²SCAN", "starting_structure": "a measured one from the Crystallography Open Database"}, "values": {"mean_charges_e": {"Cs": 0.92, "Tc": 2.16, "O": -0.48, "N": -0.61, "Cl": -0.56}, "mean_basin_volumes_Å3": {"Cs": 35.8, "Tc": 10.7, "O": 14.8, "N": 19.8, "Cl": 30.7}}, "ground_state": {"method": "r²SCAN", "program": "our DFT code", "energy_above_hull_meV_per_atom": 592, "magnetic_order": "none"}, "run_times": {"this_property": ["Our DFT code, r²SCAN single point with Bader charges (32 atoms, 72 k-points): 37 s on 16 vCPUs (AMD EPYC)."]}}